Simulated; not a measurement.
{"formula": "KAgPuTe3", "space_group": "Cmcm", "property": "Bader charges", "method": {"name": "r²SCAN+rVV10, with Bader's analysis of the density", "program": "our DFT code", "known_error": "In our tests on over 100 crystals, our DFT code's and VASP's mean charges of an element differed by 0.01 e in the median, and by about 0.3 e at most, in perchlorates, where our DFT code's match a calculation with all the electrons."}, "notes": ["Sites are numbered by element in the order of the structure's list, and are given only where an element's atoms differ by 0.05 e or more.", "A Bader charge is not an oxidation state: in a salt it's usually smaller, and in an alloy it also counts how the atoms share the space.", "Our own script averages the atoms' charges, and gives any maximum of the density on a bond between two like atoms of a non-metal or metalloid to those atoms.", "The values leave out spin–orbit coupling.", "The remaining notes are on the crystal's structure and ground state.", "A partly filled 5f shell has several states in r²SCAN, and a calculation can end in one that is up to 0.1 eV per atom above the lowest, with another gap and another ranking of the magnetic orders.", "The ground state's band edges weren't searched for again with spin–orbit coupling, so its gap with that may be too wide. The ground state's two gaps alone don't show whether spin–orbit coupling has inverted the bands.", "r²SCAN+rVV10 can choose the wrong magnetic order, or give one to a crystal that really has none."], "caution": "The crystal's structure or ground state is in some doubt; see the notes after the results.", "values": {"mean_charges_e": {"K": 0.81, "Ag": 0.01, "Pu": 1.61, "Te": -0.81}, "charges_of_unlike_sites_e": {"Te1": -0.77, "Te2": -0.83}, "mean_basin_volumes_Å3": {"K": 22.2, "Ag": 22.6, "Pu": 21.8, "Te": 42.7}}, "structure": {"cell": {"a": 4.478, "b": 15.184, "c": 11.454}, "sites": [["K", "4c", 0, 0.2452, 0.25], ["Ag", "4c", 0, 0.5364, 0.25], ["Pu", "4a", 0, 0, 0], ["Te", "4c", 0, 0.925, 0.25], ["Te", "8f", 0, 0.3658, 0.5473]], "relaxed_in": "r²SCAN+rVV10", "starting_structure": "a calculated one from the Open Quantum Materials Database"}, "ground_state": {"method": "r²SCAN+rVV10", "program": "our DFT code", "energy_above_hull_meV_per_atom": 13, "magnetic_order": "antiferromagnetic"}, "notes_on_the_results": {"notes": ["The remaining notes are on the crystal's structure and ground state.", "The ground state's moments on plutonium are the spins alone, without the orbital moments that spin–orbit coupling brings. The real moments on plutonium, and their order, may be quite different, or they may vanish.", "In r²SCAN+rVV10, a gap as narrow as this crystal's is often half the real one, or less."]}, "run_times": {"this_property": ["Our DFT code, r²SCAN+rVV10 single point with Bader charges (24 atoms, 144 k-points, spin-polarised): 7.8 min on 16 vCPUs (Intel Xeon)."]}}